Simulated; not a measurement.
{"formula": "CaCrTeO6", "space_group": "P-31c", "property": "band gap and magnetic moments under pressure", "method": {"name": "r²SCAN, from cells of slightly less and more volume with the shape and atoms relaxed, at 0 K", "program": "dft", "known_error": "In our tests of r²SCAN on nine mostly stiff crystals without moments, the gap's dE/d ln V was on average 1.0 eV from the measured one and its dE/dP 7 meV per GPa, though a soft crystal's error per GPa can be many times that, and those tests say nothing of a magnet's slopes."}, "notes": ["The slopes leave out spin–orbit coupling, which can change them.", "The remaining notes are on the crystal's structure and ground state.", "r²SCAN can choose the wrong magnetic order, or give one to a crystal that really has none."], "caution": "Some of these results are doubtful; see the notes after them.", "values": {"gap_slope_with_pressure_meV_per_GPa": -4.8, "gap_slope_with_log_volume_eV": 0.49, "least_direct_gap_slope_with_log_volume_eV": 0.36, "log_moment_slope_with_log_volume": 0.22, "hydrostatic_bulk_modulus_GPa": 102}, "structure": {"cell": {"a": 5.083, "c": 10.082}, "sites": [["Ca", "2b", 0, 0, 0], ["Cr", "2c", "1/3", "2/3", 0.25], ["Te", "2d", "2/3", "1/3", 0.25], ["O", "12i", -0.0021, 0.373, 0.6444]], "relaxed_in": "r²SCAN", "starting_structure": "a calculated one from the Alexandria database"}, "ground_state": {"method": "r²SCAN", "program": "dft", "energy_above_hull_meV_per_atom": 17, "band_gap_eV": 0.88, "band_gap_with_spin_orbit_eV": 0.88, "magnetic_order": "antiferromagnetic"}, "notes_on_the_results": {"notes": ["With 2% less and more volume (steps of 0.02 in ln V), and the shape and atoms relaxed, in the same magnetic order, the pressure changes by +2.14 and −1.94 GPa, which is a bulk modulus of 102 GPa. Each 1% of volume changes a by 0.17% and c by 0.67%.", "The r²SCAN gap changes by −10 meV when squeezed and by +9 meV when stretched, so dE/d ln V is 0.49 eV and dE/dP is −4.8 meV per GPa.", "The least direct gap changes by −7 meV when squeezed and by +7 meV when stretched, so its dE/d ln V is 0.36 eV and its dE/dP is −3.5 meV per GPa.", "The integral of the spin density's size, which is 0.26 μB per atom, changes by −0.44% when squeezed and by +0.43% when stretched, so d ln m/d ln V is 0.22.", "A slope of under 1 eV in the volume is within the method's error, so even its sign is unsure.", "The remaining notes are on the crystal's structure and ground state.", "In its magnetic order, a distortion strains the crystal by up to 1.7% and shifts atoms by up to 0.06 Å, which is averaged out in the structure that is given.", "Without a U, the gap in r²SCAN of a compound with moments on an open d shell can be several times too narrow."]}, "run_times": {"this_property": ["r²SCAN relaxation in a fixed cell, 9 runs (36 atoms, 112 k-points, spin-polarised): from 91 s (4 steps) to 3.4 min (7 steps) on 16 vCPUs (AMD EPYC), summing to 22 min.", "r²SCAN single point with band energies, 3 runs (36 atoms, 112 k-points, spin-polarised): from 55 s (bands at 77 k-points) to 82 s (bands at 83 k-points) on 16 vCPUs (AMD EPYC), summing to 3.6 min.", "Together these used 6.8 vCPU-hours."]}}